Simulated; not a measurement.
{"material": "amorphous SiO₂/largely crystalline HfO₂ with an oxide layer of 75% Lu and 25% Rb", "family": "dipole layers between amorphous silica and largely crystalline hafnia", "design": {"dopant": "Rb", "codopant": "Lu", "share": 75}, "added_cations_1e14_per_cm2": {"Lu": 5.44, "Rb": 1.81}, "method": "Learned potentials made this structure. NEP89 quenched the two films, and PET-MAD relaxed them, and then, with every mass set to 25 u, melted the middle of the stack at 5000 K, held it at 3200 K for 4.5 ps, cooled it to 1400 K in 9 ps and then to 100 K, and relaxed it. r²SCAN at 500 eV (PAW, Γ point, dipole correction) then relaxed it for up to 12 steps, towards 0.12 eV/Å. Atoms tagged 0 stayed where the potentials put them, and those tagged 2 moved as one body. The undoped stacks' and crystalline oxides' values were calculated beforehand in the DFT code, with the same PAW files. A threshold shift is the vacuum step of a blank, which is the same stack with a layer of HfO₂, less this stack's.", "check_against_measurements": "This method missed its check: for six elements, differences between mean shifts were 0.32 V off, where 0.25 was allowed and predicting no change gives 0.44. That supports a large change's direction, and not its size. The other quantities are unchecked. No measured shift was compared for Lu. No measured shift was compared for Rb.", "limits": "There is no silicon channel, gate metal or fixed charge, and the layer was put at the interface by hand. The potentials have no explicit long-range electrostatics. PET-MAD's energies favour large dipoles more than r²SCAN's do, so it probably exaggerates differences between layers. The slab's free faces can set its gap. The melt's height is fixed by an assumed volume for each oxide, which the added thickness mostly repeats.", "note": "This is one small glass. Its step scatters from glass to glass by 0.6 to 1.2 V, depending on the layer, so only the mean of many is a prediction. A state's shares are as the DFT code divides it among the atoms, and another division would give other shares.", "zero_of_the_shifts": "The blank only adds HfO₂ to HfO₂, which should shift nothing, yet its vacuum step lies 0.26 ± 0.05 V from that of the stack with no layer, for an unknown cause. So the zero of these shifts is unsure by about that much, and those from the blank were mostly more negative than the measured ones.", "threshold_shift_of_all_cells_V": {"mean": -0.663, "standard_error": 0.092, "cells": 127, "mean_from_the_stack_with_no_layer": -0.401}, "r2SCAN": {"vacuum_step_hafnia_less_silica_eV": -2.423, "slab_gap_eV": 3.513, "highest_filled_state_shares": {"O": 0.88, "Si": 0.04, "Hf": 0.0, "Lu": 0.07, "Rb": 0.0}, "lowest_empty_state_shares": {"O": 0.4, "Si": 0.0, "Hf": 0.6, "Lu": 0.0, "Rb": 0.0}, "threshold_shift_V": 1.194, "largest_force_left_eV_per_angstrom": 0.11, "dopants": {"Lu": {"effective_coordination_number": 4.99, "oxygen_bond_angstrom": 2.179, "share_of_its_oxygens_on_Si": 0.42, "share_of_its_oxygens_on_Hf": 0.65}, "Rb": {"effective_coordination_number": 4.1, "oxygen_bond_angstrom": 2.886, "share_of_its_oxygens_on_Si": 0.56, "share_of_its_oxygens_on_Hf": 0.56}}, "Si_O_Si_bridges": 40, "oxygens_on_one_Si": 16, "O_O_bonds": 0}, "structure_from_the_learned_potentials": {"cell_angstrom": [10.5, 10.5, 29.0], "elements": "O Si O O Si Si O O O O O Si O Si O Si O O Si O O O O Si Si O Si O Si O Si O O O Si Si O O Si O O O Si O Si O Si Si Si O O O Si Si O O O Si O O O O O O O Si O O O O O O O O O Hf Hf O O O O O O O O Hf O O O O O O O Hf O O O O O O Hf Hf O O O O Hf O Hf Hf O O O Hf Hf O O O O Hf O O O Hf O Hf O O O Hf Hf Hf O Hf O Hf O Hf Hf Hf Hf O O Hf O O Lu Lu O O Lu O Lu Lu O O Lu O O Rb Rb O", "tags": "100000110010011000101101101111001010101110010001001100001110001000001010212211122222122112221212211112211111122111121221112122222222221111221111111111111111111111", "positions_angstrom": [[8.424, 9.402, 9.56], [5.124, 1.172, 6.117], [5.323, 3.706, 8.455], [8.865, 1.651, 5.82], [7.66, 2.62, 6.339], [10.136, 1.412, 6.79], [3.146, 2.324, 11.907], [3.708, 0.263, 10.472], [8.237, 4.099, 6.086], [4.528, 6.225, 8.461], [9.494, 2.446, 15.301], [8.641, 9.618, 7.947], [7.549, 8.554, 5.095], [3.612, 0.751, 12.026], [9.948, 4.382, 9.887], [0.167, 6.698, 8.481], [8.772, 8.165, 7.245], [3.753, 8.69, 8.922], [2.808, 9.963, 9.354], [9.89, 0.076, 7.668], [9.152, 1.897, 10.206], [2.731, 10.257, 12.993], [0.75, 8.021, 7.685], [7.784, 2.318, 11.023], [7.068, 1.49, 19.385], [2.434, 0.303, 7.98], [7.276, 8.528, 10.495], [8.192, 7.578, 11.369], [2.392, 3.421, 10.922], [3.308, 4.16, 9.801], [5.025, 7.752, 8.505], [9.002, 6.321, 5.276], [6.407, 1.926, 10.173], [10.246, 2.674, 7.818], [7.657, 9.045, 15.213], [6.013, 2.256, 8.652], [5.001, 0.008, 18.02], [3.163, 4.462, 7.057], [10.271, 2.901, 9.48], [7.083, 9.64, 13.794], [6.451, 9.636, 11.294], [3.552, 1.296, 5.736], [1.809, 5.321, 6.755], [7.632, 0.231, 18.503], [9.44, 5.14, 6.305], [1.423, 5.681, 8.308], [2.34, 0.419, 6.371], [1.377, 5.355, 13.248], [8.935, 7.883, 5.636], [7.305, 10.165, 7.222], [7.634, 1.29, 12.314], [5.379, 5.028, 20.208], [4.047, 4.688, 8.449], [1.264, 8.144, 6.136], [5.156, 1.198, 7.755], [0.493, 4.634, 6.035], [6.271, 7.781, 9.514], [6.565, 0.086, 12.599], [5.088, 0.749, 12.785], [9.471, 5.82, 7.782], [0.996, 1.225, 5.965], [10.416, 8.448, 5.232], [0.021, 9.051, 12.936], [2.024, 6.709, 5.889], [6.22, 2.295, 5.627], [6.49, 9.203, 6.174], [7.465, 2.416, 7.943], [5.609, 8.139, 7.029], [10.336, 7.058, 10.0], [2.268, 9.375, 5.848], [1.244, 2.558, 10.13], [5.518, 10.246, 5.439], [4.364, 5.052, 23.855], [2.027, 3.535, 18.423], [6.849, 10.301, 22.087], [8.324, 3.302, 23.474], [9.142, 6.924, 19.777], [2.546, 7.144, 18.415], [1.838, 4.432, 14.495], [1.599, 3.298, 22.088], [4.366, 8.55, 23.852], [6.846, 3.302, 22.092], [9.571, 3.31, 21.887], [4.367, 1.551, 23.852], [0.265, 1.531, 20.268], [5.734, 5.052, 22.382], [4.324, 10.303, 21.895], [7.738, 4.89, 16.392], [7.797, 3.843, 11.505], [1.599, 6.798, 22.091], [1.924, 1.546, 23.902], [9.619, 1.554, 23.84], [3.031, 1.663, 19.838], [0.485, 5.049, 22.374], [5.315, 6.716, 18.136], [7.178, 8.553, 23.903], [1.924, 5.046, 23.904], [2.408, 9.97, 18.8], [7.483, 2.805, 18.523], [2.062, 6.887, 13.432], [1.41, 1.456, 18.493], [0.488, 8.547, 22.371], [4.32, 6.804, 21.896], [10.074, 2.504, 17.991], [5.082, 8.6, 20.113], [0.285, 5.079, 16.793], [1.628, 8.797, 13.846], [0.161, 5.047, 20.11], [4.197, 6.73, 19.738], [0.489, 1.548, 22.37], [7.179, 1.55, 23.902], [7.941, 6.922, 18.028], [10.271, 5.51, 13.087], [4.09, 10.42, 19.756], [9.304, 3.258, 19.759], [1.924, 8.55, 23.902], [10.404, 7.094, 18.127], [6.848, 6.801, 22.092], [1.601, 10.299, 22.085], [3.825, 3.522, 19.738], [6.514, 1.832, 16.015], [0.145, 8.558, 20.228], [9.617, 5.054, 23.848], [1.345, 5.419, 18.553], [9.619, 8.55, 23.843], [8.325, 6.8, 23.475], [4.319, 3.307, 21.897], [9.572, 6.802, 21.886], [7.177, 5.051, 23.905], [3.07, 3.297, 23.481], [8.325, 10.3, 23.472], [5.736, 1.551, 22.38], [9.575, 10.302, 21.886], [3.071, 10.298, 23.478], [8.059, 8.612, 19.937], [9.064, 6.27, 16.467], [5.642, 1.479, 20.165], [9.356, 10.2, 19.84], [3.071, 6.797, 23.481], [5.737, 8.552, 22.38], [1.206, 8.682, 17.833], [8.237, 5.012, 19.736], [2.848, 5.235, 20.038], [8.38, 1.538, 16.579], [8.258, 1.542, 20.485], [2.318, 1.649, 16.652], [10.221, 8.947, 10.907], [4.594, 1.665, 16.795], [8.555, 10.203, 15.908], [4.82, 3.408, 18.012], [9.128, 5.552, 11.337], [8.598, 7.688, 15.163], [0.834, 3.222, 15.86], [6.51, 8.641, 18.184], [6.363, 8.664, 16.108], [10.476, 10.319, 18.131], [6.64, 4.934, 18.244], [1.539, 8.701, 15.897], [1.911, 4.636, 11.872], [4.064, 6.695, 15.6], [7.061, 3.64, 14.044], [1.457, 9.557, 10.09]]}, "structure_after_r2SCAN": {"cell_angstrom": [10.5, 10.5, 29.0], "elements": "O Si O O Si Si O O O O O Si O Si O Si O O Si O O O O Si Si O Si O Si O Si O O O Si Si O O Si O O O Si O Si O Si Si Si O O O Si Si O O O Si O O O O O O O Si O O O O O O O O O Hf Hf O O O O O O O O Hf O O O O O O O Hf O O O O O O Hf Hf O O O O Hf O Hf Hf O O O Hf Hf O O O O Hf O O O Hf O Hf O O O Hf Hf Hf O Hf O Hf O Hf Hf Hf Hf O O Hf O O Lu Lu O O Lu O Lu Lu O O Lu O O Rb Rb O", "tags": "100000110010011000101101101111001010101110010001001100001110001000001010212211122222122112221212211112211111122111121221112122222222221111221111111111111111111111", "positions_angstrom": [[8.403, 9.425, 9.548], [5.124, 1.172, 6.117], [5.323, 3.706, 8.455], [8.865, 1.651, 5.82], [7.66, 2.62, 6.339], [10.136, 1.412, 6.79], [3.079, 2.47, 11.901], [3.65, 0.387, 10.407], [8.237, 4.099, 6.086], [4.528, 6.225, 8.461], [8.886, 3.084, 15.023], [8.641, 9.618, 7.947], [7.549, 8.554, 5.095], [3.546, 0.901, 11.943], [9.896, 4.432, 9.862], [0.167, 6.698, 8.481], [8.772, 8.165, 7.245], [3.753, 8.69, 8.922], [2.81, 9.968, 9.337], [9.89, 0.076, 7.668], [9.14, 1.952, 10.199], [2.687, 10.435, 12.944], [0.75, 8.021, 7.685], [7.785, 2.4, 11.009], [6.456, 1.963, 19.081], [2.434, 0.303, 7.98], [7.228, 8.593, 10.472], [8.12, 7.684, 11.412], [2.33, 3.557, 10.911], [3.304, 4.233, 9.815], [5.025, 7.752, 8.505], [9.002, 6.321, 5.276], [6.402, 1.982, 10.18], [10.246, 2.674, 7.818], [7.398, 9.494, 15.078], [6.013, 2.256, 8.652], [4.392, 0.491, 17.733], [3.163, 4.462, 7.057], [10.243, 2.955, 9.461], [6.852, 9.717, 13.576], [6.364, 9.778, 11.108], [3.552, 1.296, 5.736], [1.809, 5.321, 6.755], [7.02, 0.684, 18.237], [9.44, 5.14, 6.305], [1.423, 5.681, 8.308], [2.34, 0.419, 6.371], [1.326, 5.582, 13.193], [8.935, 7.883, 5.636], [7.305, 10.165, 7.222], [7.627, 1.366, 12.279], [4.76, 5.5, 19.937], [4.047, 4.688, 8.449], [1.264, 8.144, 6.136], [5.156, 1.198, 7.755], [0.493, 4.634, 6.035], [6.27, 7.759, 9.517], [6.47, 0.235, 12.409], [5.038, 0.954, 12.628], [9.471, 5.82, 7.782], [0.996, 1.225, 5.965], [10.416, 8.448, 5.232], [-0.095, 9.268, 12.878], [2.024, 6.709, 5.889], [6.22, 2.295, 5.627], [6.49, 9.203, 6.174], [7.465, 2.416, 7.943], [5.609, 8.139, 7.029], [10.291, 7.092, 9.984], [2.268, 9.375, 5.848], [1.211, 2.658, 10.134], [5.518, 10.246, 5.439], [3.718, 5.538, 23.583], [1.405, 3.973, 18.193], [6.202, 10.787, 21.815], [7.677, 3.788, 23.202], [8.534, 7.366, 19.513], [1.913, 7.626, 18.271], [1.737, 4.694, 14.484], [0.952, 3.784, 21.816], [3.72, 9.036, 23.579], [6.199, 3.788, 21.82], [8.924, 3.796, 21.615], [3.72, 2.037, 23.58], [-0.364, 2.02, 20.009], [5.087, 5.538, 22.11], [3.677, 10.789, 21.622], [6.958, 5.454, 16.013], [7.741, 3.925, 11.487], [0.952, 7.284, 21.818], [1.278, 2.032, 23.63], [8.972, 2.039, 23.568], [2.42, 2.116, 19.603], [-0.161, 5.535, 22.101], [4.685, 7.193, 17.85], [6.532, 9.039, 23.631], [1.277, 5.532, 23.631], [1.805, 10.416, 18.589], [6.881, 3.266, 18.2], [1.995, 7.113, 13.353], [0.808, 1.876, 18.254], [-0.158, 9.033, 22.099], [3.674, 7.29, 21.624], [9.46, 2.924, 17.71], [4.472, 9.072, 19.862], [-0.318, 5.476, 16.562], [1.51, 9.019, 13.766], [-0.453, 5.521, 19.856], [3.576, 7.202, 19.463], [-0.158, 2.034, 22.098], [6.533, 2.037, 23.63], [7.34, 7.325, 17.81], [10.225, 5.717, 13.022], [3.496, 10.895, 19.472], [8.703, 3.709, 19.482], [1.278, 9.036, 23.63], [9.818, 7.512, 17.887], [6.201, 7.287, 21.82], [0.955, 10.785, 21.813], [3.202, 3.973, 19.462], [5.909, 2.316, 15.719], [-0.482, 9.032, 19.971], [8.97, 5.54, 23.576], [0.757, 5.88, 18.315], [8.972, 9.036, 23.571], [7.678, 7.286, 23.203], [3.672, 3.793, 21.625], [8.925, 7.288, 21.614], [6.53, 5.537, 23.633], [2.423, 3.783, 23.209], [7.678, 10.786, 23.2], [5.089, 2.037, 22.108], [8.928, 10.788, 21.614], [2.424, 10.784, 23.206], [7.452, 9.07, 19.67], [8.484, 6.63, 16.26], [5.036, 1.97, 19.878], [8.734, 10.67, 19.565], [2.424, 7.283, 23.209], [5.09, 9.038, 22.108], [0.626, 9.119, 17.605], [7.621, 5.439, 19.465], [2.24, 5.688, 19.785], [7.803, 2.132, 16.272], [7.627, 2.031, 20.203], [1.696, 2.042, 16.44], [10.195, 9.016, 10.854], [3.983, 2.147, 16.486], [8.146, 10.814, 15.616], [4.207, 3.869, 17.744], [9.058, 5.638, 11.288], [8.413, 8.203, 15.119], [0.314, 3.648, 15.634], [5.925, 9.093, 17.99], [6.084, 9.127, 15.938], [9.89, 10.754, 17.894], [5.998, 5.39, 17.972], [1.201, 9.116, 15.747], [1.881, 4.8, 11.852], [4.445, 7.096, 14.999], [6.064, 3.928, 13.566], [1.487, 9.53, 10.104]]}, "run_times": ["melt and quench of 2 cells with the learned potential PET-MAD, 64 runs (162 atoms): 2,003 to 5,338 s each on 4 vCPUs (AMD EPYC, Intel Xeon).", "r²SCAN relaxation, 128 runs (162 atoms): 145 to 901 s each on 16 vCPUs (AMD EPYC, Intel Xeon).", "HSE06 single point, 4 runs (162 atoms): 586 to 920 s each on 16 vCPUs (AMD EPYC, Intel Xeon)."]}